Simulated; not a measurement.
{"formula": "CaMgCuGe2", "space_group": "I-4m2", "property": "optical response and colour of a metal", "method": {"name": "r²SCAN", "program": "dft", "known_error": "In our tests on 21 metals, its reflectance near 633 nm missed the measured one by 4 percentage points in the median, but by 19 to 28 in copper, TiN and AuAl₂, and in an earlier test by 38 in VN."}, "notes": ["The spectrum is that of independent particles, without local fields or spin–orbit coupling. The free electrons' damping isn't calculated, but taken as 0.1 eV. The transitions between bands are smeared by 0.1 eV, and their lifetimes, which would smooth peaks and dips, are left out.", "A reflectance is a flat surface's at normal incidence, and the colour is that of its mirror reflection in daylight. They and ε are means over polarisations. The film is free-standing and has that mean ε, and the sunlight is AM1.5G. The sphere is far smaller than the wavelength, and a value for a range is a mean over photon energy.", "r²SCAN puts the filled d bands of Cu too high, so any transitions from them begin too low, in a true metal by some tenths of an eV.", "The lowest plasmon is taken as the first energy at which ε₁ rises through zero with an ε₂ under 2, or under 5 if that zero is sharp. The strongest peak of energy loss can lie far higher. Over 8 eV ε₁ often grazes zero, so the plasmon can be many eV wide, and another zero could have counted. Its energy hasn't been tested against measurement."], "structure": {"cell": {"a": 4.188, "c": 11.012}, "sites": [["Ca", "2a", 0, 0, 0], ["Mg", "2c", 0, 0.5, 0.25], ["Cu", "2d", 0, 0.5, 0.75], ["Ge", "4e", 0, 0, 0.3887]], "relaxed_in": "r²SCAN", "starting_structure": "a calculated one from the Alexandria database"}, "values": {"unscreened_plasma_energy_of_free_electrons_eV": 4.52, "least_unscreened_plasma_energy_over_polarisations_eV": 3.95, "polarisation_of_plasmon_and_onset": "across c", "lowest_plasmon_eV": 14.14, "interband_onset_eV": null, "reflectance_percent": {"450 nm": 49, "550 nm": 46, "633 nm": 43, "650 nm": 43}, "permittivity_at_633_nm": {"ε1": 3.6, "ε2": 18}, "interband_ε2": {"0.5 eV": 8.8, "0.75 eV": 6.8, "1 eV": 6.4, "1.25 eV": 11, "1.5 eV": 12, "2 eV": 17, "3 eV": 13, "5 eV": 8.8}, "colour_CIELAB": {"L*": 73, "a*": -1, "b*": -3, "C*": 3}, "sunlight_absorbed_by_an_opaque_piece_percent": 51, "daylight_through_a_10_nm_film_percent": 29, "width_of_hyperbolic_range_eV": 0.25, "absorption_of_a_small_sphere_in_water_um2_per_um3": {"400 to 700 nm": 13, "700 to 1350 nm": 9.8}, "mean_interband_ε2_from_800_to_2500_nm": 8.9}, "ground_state": {"method": "r²SCAN", "program": "dft", "energy_above_hull_meV_per_atom": 34, "magnetic_order": "none"}, "notes_on_the_results": {"notes": ["The free electrons' plasma energy is 4.52 eV (4.8 across c and 4.0 along c). The plasmon is given for light polarised across c, where the crystal conducts best. That polarisation's ε₁ first rises through zero at 1.35 eV, but with an ε₂ of 5.9 that is too damped to count as a plasmon. The lowest zero that is sharp, or has little loss, is the plasmon at 14.14 eV.", "Up to 8 eV, the mean ε₂ of the transitions between bands has local peaks of 19 at 1.8 eV and 13 at 4.0 eV. For light polarised across c, the ε₂ of the transitions between bands is already over 1 at 0.3 eV, the lowest energy that is looked at, so no onset is given. A clear window, in which it stays under 1 just above the plasmon, is looked for only where the plasmon lies under 5 eV.", "At 633 nm, by axis, ε is 6.4 + 7.8i across c and −2.1 + 38i along c. Depending on the polarisation, it reflects 32% across c and 64% along c, a contrast of 32 points.", "Between 0.5 and 5 eV, a small sphere of it in water absorbs with its most prominent peak at 1.24 eV, where its cross-section for each volume is 15 μm² per μm³ and ε is −2.5 + 6.1i for the polarisation that absorbs most. By 5 eV that cross-section has risen further, to 59. The sphere's plasmon needs ε₁ near −3.5 and a small ε₂.", "From 0.85 eV to 1.10 eV the crystal is hyperbolic: ε₁ is negative for one polarisation and positive for another, and in both larger in size than ε₂. The loss matters least at 0.99 eV, where ε is −12 + 6.9i across c and 19 + 11i along c. Its lower end is set by the positive ε₁, and just beyond it ε is 9.1 + 9.7i along c. Its upper end is set by the negative ε₁, and just beyond it ε is −6.4 + 6.4i across c."]}, "run_times": {"this_property": ["r²SCAN single point with independent-particle optics (5 atoms, 800 k-points, 400-point k-mesh for the optics, 68 bands, k·p interpolation between the k-points): 43 s on 4 vCPUs (AMD EPYC)."]}}